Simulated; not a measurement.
{"property": "core-level binding energies and their shifts (XPS)", "surface": "bare GaN(10-10)", "species": "SiMe3Cl (chlorotrimethylsilane), adsorbed whole. Its Cl is bonded to 1 Ga of the surface.", "structure_from": "r²SCAN+rVV10 in our DFT code relaxed it, after a search with a learned potential. It's the lowest structure found in which the adsorbate stays whole, but the search also met a lower product of a reaction. In that functional it lies at -0.91 eV from the clean slab and the free adsorbate.", "series": ["Core levels after adsorption of trimethylsilyl compounds, Me3SiX, on bare GaN(10-10), changing the group X", "Core levels after adsorption of the methylchlorosilanes on bare GaN(10-10), changing the number of Cl", "Core levels after adsorption of SiMe3Cl on the bare nonpolar faces of hexagonal semiconductors, changing the compound", "Core levels after adsorption of SiMe3Cl on GaN(10-10), changing how the surface is ended"], "slab": "The slab was cut from the bulk crystal, with 4 bilayers and a bare, relaxed back. The lowest 2 are held. Here its cell has 48 Ga, 48 N, Si, 3 C, 9 H and Cl in all, on 0.99 nm², which makes 1.01 of the added species per nm².", "definition": "A binding energy is the energy that takes one electron out of that atom's core shell, with the other electrons relaxed and the nuclei held, as in the main line of an X-ray photoelectron spectrum (XPS). It counts from the clean face's vacuum level, with the substrate's own lines held where they are on the clean face, as spectra are aligned in practice. A measured spectrum counts from the sample's Fermi level, and so lies several eV lower, so it's the distances between the lines here, the substrate's included, that compare with one. A shift is this line less the other, so that a positive one is a higher binding energy. Its initial-state part is the change in the depth of the shell's Kohn–Sham level without a hole, and its final-state part is the rest, which is negative where the hole is better screened. Satellites, multiplets and vibrations are left out.", "method": "Plane-wave PAW DFT in VASP 6.6.1, in r²SCAN, HSE06 and PBEsol, all on that one structure, with a cutoff of 450 eV, real-space projectors, Gaussian smearing of 0.05 eV, the Γ point, and the Coulomb kernel cut off across the vacuum. The PAW files are Ga_d, N_GW, Si_GW, C, H and Cl_GW. Each energy is the difference of two self-consistent total energies, with and without the hole (ΔSCF). The hole is spherical and has no spin, and the rest of the core is frozen. The runs have no spin. The electron leaves the slab. Our own classical correction turns the thin slab, with a hole in every cell, into a thick solid with one hole. It treats the hole as a charge in a layered dielectric (after Komsa and Pasquarello, Phys. Rev. Lett. 110, 095505, 2013), whose permittivity is the slab's own answer to a field in r²SCAN. With a hole the bands' fillings are held, with few or no empty bands, so VASP's warnings of too few bands and of their order are expected. The energy is minimised until a step gains under 3 meV, or for at most 16 steps (twice, if those still gain over 30), in PBEsol from the ground state's orbitals, and then in each other functional from the last one's. That aims at the state which grows out of the ground state, though where the hole pulls an empty level down, electrons can drift into it. Charges are Bader's, from critic2, and count the hole's own. They're only a rough guide to a shift, since a hole makes its atom's basin swell, and the border between two atoms of one element moves easily. So a species' gain of Bader electrons overstates what the hole draws from the slab, most of all where its atom is bonded to the surface. A bond here is a distance within about 0.4 Å of the sum of two covalent radii.", "scale": "The calculation gives only differences, so each functional is made to match one measured line of each element, which no shift depends on: Si 2p3/2 at 107.1 eV in SiH4 gas (our estimate from the 107.3 eV that Ozaki et al., 2016 give for Si 2p, which we take for the doublet's centre); Cl 2p3/2 at 207.39 eV in HCl gas (as given by Beach, 1985); C 1s at 290.84 eV in CH4 gas (as given by Wang and Chong, 2025); Ga 2p3/2 at 1116.4 eV from the Fermi level in gallium (as given by the X-Ray Data Booklet), with HSE06 made to match r²SCAN on GaMe3 gas instead; N 1s at 405.52 eV in NH3 gas (as given by Jana and Herbert, 2023). ", "known_errors": "Our lab check was on OH, water and small molecules on oxides, half of them on TiO₂. r²SCAN missed 14 measured shifts between two lines of one element in one sample by 0.30 eV on average, or 11% of their mean size (HSE06 by 0.31 eV and PBEsol by 0.29 eV), and by 1.1 at most, and had the right sign in 14 of the 14 of 0.2 eV or more. It missed 4 distances between lines of unlike elements by 0.34 eV on average, or 0.16% (HSE06 by 0.26 eV and PBEsol by 0.53 eV), and by 0.5 at most. That met our own marks. It had no case like this one, with such a species on this sort of substrate, so these values' errors may be larger. The scale of Ga is set in a metallic crystal, and carries over to other materials less well. On such scales r²SCAN's binding energies of gases were off from measurements by -0.1 to +0.1 eV for Sn, -1.2 to -0.3 eV for Ti, -1.1 to -0.3 eV for Cr, +0.3 to +0.4 eV for Fe and +0.2 to +0.9 eV for Co (at most 0.3%), and no other element was tested. A distance between such a line and another element's has that error too, and shifts between like compounds should be surer. On the molecules by which we chose the PAW files, r²SCAN's shifts differed on average from those of all-electron PySCF, whose whole core relaxes, by 0.18 eV for Si (7%; 6 molecules; 0.11 eV in the final-state part alone), 0.09 eV for Cl (3%; 7 molecules; 0.03 eV in the final-state part alone), 0.05 eV for C (1%; 10 molecules; 0.03 eV in the final-state part alone), 0.04 eV for Ga (2%; 4 molecules; 0.29 eV in the final-state part alone) and 0.04 eV for N (1%; 8 molecules; 0.02 eV in the final-state part alone). In tests on a few insulators and semiconductors, a line moved by 0.03 eV on average and 0.16 at most with the holes twice as far apart, at the same coverage (21 holes, in PBEsol); by 0.03 eV on average and 0.10 at most with a thicker slab (9 holes, in PBEsol); by 0.01 eV on average and 0.08 at most with a finer k-mesh (15 holes, in PBEsol); by 0.03 eV on average and 0.13 at most with a cutoff of 600 eV and exact projectors (9 holes, in r²SCAN). Between our thin slabs of one compound, the distance of the substrate's own lines from each other varies by up to about 0.4 eV (0.7 in SrTiO₃). No shift of a surface species from a free molecule was checked against measurements, and such a one also has the error of the face's vacuum level. The lines are for this coverage, and include the field of the species in the other cells. In three PBEsol tests outside metals, a quarter of the coverage moved a line by 0.14 to 0.37 eV, or 14 to 27% of the species' change to the vacuum level. A line also depends on its structure: bonds 0.02 Å shorter moved one molecule's Hf 4f by 0.22 eV.", "substrate": {"about": "Its own lines are of a hole on one atom near the clean slab's middle, which is only 5 Å under its outermost atoms, moved by their initial-state shifts to the mean of that element's atoms there.", "binding_energy_eV": {"Ga 2p3/2": {"r²SCAN": 1121.56, "HSE06": 1121.52, "PBEsol": 1121.49}, "N 1s": {"r²SCAN": 401.79, "HSE06": 401.79, "PBEsol": 402.08}}, "electronic_permittivity_in_the_slab's_middle_in_r²SCAN": 6.0, "change_of_the_vacuum_level_from_the_clean_face's_in_r²SCAN_eV": -1.1}, "lines": [{"line": "Si 2p3/2", "atom": "Si1", "which_is": "Si in SiMe3Cl, bonded to 3 C and Cl", "atoms_like_it_with_itself": 1, "bond_lengths_ang": {"C": [1.85, 1.85, 1.86], "Cl": [2.16]}, "height_over_the_clean_face's_outermost_heavy_atom_ang": 3.6, "binding_energy_eV": {"r²SCAN": 106.79, "HSE06": 106.85, "PBEsol": 106.69}, "shifts": [{"from": "free SiMe3Cl's Si bonded to 3 C and Cl", "eV": {"r²SCAN": -0.12, "HSE06": -0.1, "PBEsol": -0.2}, "initial-state_part_in_r²SCAN_eV": 1.09, "final-state_part_in_r²SCAN_eV": -1.21}], "in_r²SCAN": {"bader_charge_without_and_with_the_hole_e": [2.79, 1.83], "species'_gain_of_bader_electrons_with_the_hole": 0.15, "correction_for_the_hole's_images_already_included_eV": 3.94}}, {"line": "Cl 2p3/2", "atom": "Cl2", "which_is": "Cl in SiMe3Cl, bonded to Si, and to Ga of the surface", "atoms_like_it_with_itself": 1, "bond_lengths_ang": {"Si": [2.16], "surface Ga": [2.52]}, "height_over_the_clean_face's_outermost_heavy_atom_ang": 2.2, "binding_energy_eV": {"r²SCAN": 205.42, "HSE06": 205.39, "PBEsol": 205.34}, "shifts": [{"from": "free SiMe3Cl's Cl bonded to Si", "eV": {"r²SCAN": 0.09, "HSE06": 0.09, "PBEsol": 0.01}, "initial-state_part_in_r²SCAN_eV": 1.8, "final-state_part_in_r²SCAN_eV": -1.71}], "in_r²SCAN": {"bader_charge_without_and_with_the_hole_e": [-0.73, -0.03], "species'_gain_of_bader_electrons_with_the_hole": 0.16, "correction_for_the_hole's_images_already_included_eV": 3.74}}, {"line": "C 1s", "atom": "C3", "which_is": "C in SiMe3Cl, bonded to 3 H and Si", "atoms_like_it_with_itself": 3, "bond_lengths_ang": {"H": [1.09, 1.09, 1.09], "Si": [1.85]}, "height_over_the_clean_face's_outermost_heavy_atom_ang": 3.2, "binding_energy_eV": {"r²SCAN": 289.66, "HSE06": 289.69, "PBEsol": 289.66}, "shifts": [{"from": "free SiMe3Cl's C bonded to 3 H and Si", "eV": {"r²SCAN": -0.49, "HSE06": -0.48, "PBEsol": -0.54}, "initial-state_part_in_r²SCAN_eV": 0.73, "final-state_part_in_r²SCAN_eV": -1.22}], "in_r²SCAN": {"bader_charge_without_and_with_the_hole_e": [-0.83, -1.44], "species'_gain_of_bader_electrons_with_the_hole": 0.1, "range_of_the_like_atoms'_initial-state_shifts_from_this_one_eV": [0.0, 0.31], "correction_for_the_hole's_images_already_included_eV": 3.92}}, {"line": "Ga 2p3/2", "atom": "Ga4", "which_is": "surface Ga bonded to 3 N, and to Cl of the species", "atoms_like_it_with_itself": 1, "bond_lengths_ang": {"N": [1.84, 1.92, 1.92], "species Cl": [2.52]}, "height_over_the_clean_face's_outermost_heavy_atom_ang": -0.1, "binding_energy_eV": {"r²SCAN": 1122.14, "HSE06": 1122.15, "PBEsol": 1122.01}, "shifts": [{"from": "the substrate's own line", "eV": {"r²SCAN": 0.58, "HSE06": 0.63, "PBEsol": 0.52}, "initial-state_part_in_r²SCAN_eV": 0.53, "final-state_part_in_r²SCAN_eV": 0.05}], "in_r²SCAN": {"bader_charge_without_and_with_the_hole_e": [1.57, 1.86], "correction_for_the_hole's_images_already_included_eV": 3.3}}], "agreement_of_the_functionals": {"shifts_whose_sign_they_agree_on": 3, "shifts_whose_sign_they_disagree_on": 0, "other_shifts_within_0.1_eV_of_zero_in_one_or_more": 1, "their_mean_span": "0.09 eV, or 28% of the shifts' mean size"}, "clean_face's_top_atoms'_binding_energies_in_r²SCAN_eV": ["Ga bonded to 3 N, 0.3 Å deep: 1122.21", "Ga bonded to 4 N, 0.8 Å deep: 1121.22"], "structure": {"about": "In Å, with z along the outward normal. The atoms with lines are numbered, and the rest of the species and the slab's nearest atoms follow.", "cell_ang": [[10.845, 0.0, 0.0], [-4.937, 9.095, 0.0], [0.0, 0.0, 26.0]], "atoms": ["Si1 0.00 0.00 0.00", "Cl2 0.80 -1.49 -1.34", "C3 0.93 1.57 -0.31", "Ga4 0.36 -0.68 -3.68", "H 0.52 2.36 0.33", "H 1.99 1.46 -0.07", "H 0.84 1.89 -1.35", "C 0.39 -0.73 1.66", "H 0.04 -0.07 2.45", "H -0.09 -1.70 1.80", "H 1.47 -0.87 1.80", "C -1.82 0.09 -0.31", "H -2.25 0.87 0.33", "H -2.03 0.34 -1.35", "H -2.31 -0.85 -0.08", "N -0.51 0.93 -3.53", "N -0.65 -2.12 -4.44", "N 2.13 -0.62 -4.44", "N 2.28 2.43 -3.55", "N -3.29 -0.59 -3.55", "Ga -2.18 0.70 -4.37", "Ga 0.59 2.21 -4.37", "Ga -0.97 -1.54 -6.32", "Ga 1.81 -0.03 -6.32", "Ga 3.14 0.85 -3.82", "Ga -2.43 -2.17 -3.82", "Ga 0.27 -3.83 -4.35", "Ga 3.06 -2.32 -4.35", "N 1.97 -3.64 -3.56", "N -1.90 0.16 -6.29", "N 0.89 1.68 -6.29"]}, "run_times": ["the ground state of a slab in VASP, in PBEsol and then r²SCAN and then HSE06, with its answer to a field (110 atoms): 2,729 s on 16 vCPUs (AMD EPYC).", "a core hole of a slab in VASP, in PBEsol and then r²SCAN and then HSE06, 4 runs (110 atoms): 1,246 to 1,938 s each on 16 vCPUs (AMD EPYC, Intel Xeon)."]}